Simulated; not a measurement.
{"reaction": "ReCp(CO)2(NMe3) → ReCp(CO)2 + NMe3", "what": "Loss of NMe3 from dicarbonyl(cyclopentadienyl)(trimethylamine)rhenium as a neutral molecule, in the gas", "ligands": {"Cp": "cyclopentadienyl", "CO": "carbonyl", "NMe3": "trimethylamine"}, "about": "Each species is calculated as one uncharged molecule in vacuum, in its lowest form found, whatever its form in a real solid, liquid or vapour. Molecules are chosen to fill series, and some have never been made.", "series": ["Loss of L from ReCp(CO)2L as a neutral molecule, in the gas"], "method": {"program": "The DFT code, in Gaussian basis sets, with all electrons and scalar relativity (X2C).", "structures": "Shapes, conformers and spins were searched with the learned potential OrbMol-v2. The lowest few of each spin were then relaxed in PBE0-D3(BJ), which also gave the harmonic vibrations. That used x2c-TZVPPall on C and H, and the energies' basis on other atoms.", "energies": "Single points on those structures, each with a search for lower electronic states, in x2c-TZVPPall (quadruple zeta from K on) with added diffuse functions, and with no counterpoise correction. Open shells are unrestricted, and so is a singlet where that lowers it. Each species has the spin that is lowest in ωB97M-V, which is the main method. ωB97M(2) is a double hybrid. Its second-order term can fail badly for a partly filled d shell, above all in the first row.", "CCSD(T)": "On restricted Hartree–Fock orbitals, in x2c-TZVPPall, plus MP2's change on going to x2c-QZVPPall with added diffuse functions. Hf to Hg instead have cc-pwCVTZ-PP and cc-pwCVQZ-PP, with core potentials. The valence is correlated, with any shells just under it, and the rest is frozen. It isn't extrapolated to a complete basis.", "thermal_terms": "An ideal gas at 1 bar, of rigid rotors with PBE0-D3(BJ)'s unscaled harmonic vibrations. The entropy of modes under about 100 cm⁻¹ is damped by Grimme's formula. Only one conformer counts, so entropies and free energies of floppy molecules are rough. All the methods share these terms, and the spin–orbit shift.", "charges_and_bond_orders": "Intrinsic charges and spin populations come from the DFT code's own form of intrinsic atomic orbitals, and bond orders are Wiberg–Mayer indices in similar orbitals.", "spin_orbit_coupling": "Its shift is that of self-consistent two-component PBE0, in a triple-zeta basis with spin–orbit core potentials on heavy atoms. A light degenerate radical has its first-order lowering instead, and a free F, Cl or Br atom has its hydride's shift plus that lowering (an atom's from the DFT code's built-in PBE atom)."}, "check_against_measurements": "This reaction counts as unchecked, as the check had too few cases like it. On 25 measured binding enthalpies of neutral ligands (mostly CO on transition metals, and amines and ethers on group 13), ωB97M-V is off by a mean of 13 kJ/mol (12%), and misses the marks that were set beforehand.", "check_of_the_search": "Of 139 random reactions that were searched again, with 2.5 times the effort and other random starts, 0 of 263 species and 2 of 32 saddles came out over 4 kJ/mol lower. The largest fall in a barrier was 41 kJ/mol (13%). The reaction enthalpies moved by a mean of 0.1 kJ/mol (0.04%). That leaves out 1 whose repeat hadn't ended.", "products_less_reactants": {"enthalpy_at_298_K_kJ_per_mol": {"ωB97M-V": 176.3, "PBE0-D3(BJ)": 171.3, "r²SCAN-D4": 173.0, "ωB97M(2)": 193.3, "CCSD(T)": 186.4}, "agreement": "The 5 values agree on its sign. They span 22 kJ/mol, or 12% of ωB97M-V's.", "its_parts_kJ_per_mol": {"ωB97M-V electronic energy": 189.7, "spin–orbit shift": -3.7, "PBE0-D3(BJ) zero-point energy": -10.7, "heating to 298 K": 1.0}, "PBE0-D3(BJ)_entropy_at_298_K_J_per_mol_K": 185, "ωB97M-V_Gibbs_energy_at_1_bar_kJ_per_mol": {"298 K": 121, "500 K": 82, "700 K": 44}, "D3(BJ)_dispersion's_part_of_PBE0's_value_kJ_per_mol": 29.3}, "the_broken_bond_in_PBE0-D3(BJ)": {"ligand": "NMe3", "distances_Å": {"Re–N": 2.239}, "bond_order": 0.39, "relaxed_force_constant_N_per_m": 149, "ligand's_intrinsic_charge_e": 0.26, "ligand's_Bader_charge_e": 0.13, "electronic_energy_to_part_the_unrelaxed_fragments_kJ_per_mol": 196, "their_relaxation_afterwards_kJ_per_mol": {"the rest": -4, "the ligand": -7}}, "ceilings_on_the_rate": {"method": "A rough ceiling, as no path was searched: the equilibrium constant, times the rate at which the two products would rejoin if every collision of hard spheres 5 Å across did so, and at most kT/h. A barrier to rejoining, a change of spin or the need to line up makes the real rate lower, perhaps by powers of ten. It's the forward rate alone, in the high-pressure limit, so a small molecule at a reactor's pressure can be far slower, and a surface far faster. The rates aren't checked against measurements, and an error of 10 kJ/mol changes one 8-fold at 300 °C. The methods share their entropies, whose error can be tenfold too, and isn't in the spread.", "200 °C": {"log10_of_the_rate_per_s": {"ωB97M-V": 0.1, "PBE0-D3(BJ)": 0.6, "r²SCAN-D4": 0.4, "ωB97M(2)": -1.8, "CCSD(T)": -1.0}, "spread_across_methods_in_powers_of_ten": 2.4, "in_ωB97M-V": {"set_by": "the products' parting", "ΔH_kJ_per_mol": 174, "log10_of_the_prefactor_of_exp(−ΔH/RT)_per_s": 19.3}}, "300 °C": {"log10_of_the_rate_per_s": {"ωB97M-V": 3.5, "PBE0-D3(BJ)": 3.9, "r²SCAN-D4": 3.8, "ωB97M(2)": 1.9, "CCSD(T)": 2.5}, "spread_across_methods_in_powers_of_ten": 2.0, "in_ωB97M-V": {"set_by": "the products' parting", "ΔH_kJ_per_mol": 173, "log10_of_the_prefactor_of_exp(−ΔH/RT)_per_s": 19.2}}, "400 °C": {"log10_of_the_rate_per_s": {"ωB97M-V": 5.8, "PBE0-D3(BJ)": 6.2, "r²SCAN-D4": 6.1, "ωB97M(2)": 4.5, "CCSD(T)": 5.0}, "spread_across_methods_in_powers_of_ten": 1.7, "in_ωB97M-V": {"set_by": "the products' parting", "ΔH_kJ_per_mol": 171, "log10_of_the_prefactor_of_exp(−ΔH/RT)_per_s": 19.1}}}, "species": [{"species": "ReCp(CO)2(NMe3)", "name": "dicarbonyl(cyclopentadienyl)(trimethylamine)rhenium", "formula": "C10H14NO2Re", "spin": "singlet", "spins_tried": ["singlet", "triplet", "quintet"], "starts_relaxed": {"by the learned potential": 46, "by DFT, until clearly higher": 5}, "in_PBE0-D3(BJ)": {"bonds_to_the_centre": [{"ligand": "Cp", "count": 1, "binds": "by 5 of its 5 possible donor atoms", "distances_Å": {"Re–C": [2.227, 2.228, 2.309, 2.309, 2.325]}, "sum_of_those_bonds'_orders": 1.41, "ligand's_intrinsic_charge_e": -0.37}, {"ligand": "CO", "count": 2, "distances_Å": {"Re–C": 1.88}, "bond_order": 1.32, "relaxed_force_constant_N_per_m": 422, "ligand's_intrinsic_charge_e": -0.23}, {"ligand": "NMe3", "count": 1, "distances_Å": {"Re–N": 2.239}, "bond_order": 0.39, "relaxed_force_constant_N_per_m": 149, "ligand's_intrinsic_charge_e": 0.26}], "angles_degrees": {"C–Re–C": [90], "C–Re–Cp": [124], "C–Re–N": [92], "Cp–Re–N": [125]}, "centre's_charge_e": {"intrinsic": 0.56, "Bader": 1.18}, "dipole_moment_D": 5.93, "highest_filled_level_eV": -5.38, "orbital_gap_eV": 4.92, "zero_point_energy_kJ_per_mol": 594.1, "entropy_at_298_K_J_per_mol_K": 500, "strongest_harmonic_infrared_bands_[cm⁻¹,km/mol]": [[875, 41], [1497, 43], [1960, 1191], [2021, 976], [3022, 167]], "atoms_Å": "Re 0.000 0.000 0.000; C -0.499 2.063 0.676; C 0.889 1.890 0.985; C 0.978 0.842 1.934; C -0.322 0.384 2.254; C -1.244 1.137 1.457; H -0.912 2.802 0.009; H 1.709 2.465 0.588; H 1.896 0.467 2.364; H -0.573 -0.373 2.980; H -2.319 1.053 1.483; C -1.367 -1.238 -0.360; O -2.269 -1.951 -0.530; C 0.019 0.484 -1.816; O -0.001 0.866 -2.913; C 1.344 -2.360 -1.521; N 1.589 -1.545 -0.320; C 2.903 -0.901 -0.479; C 1.652 -2.457 0.833; H 0.388 -2.869 -1.426; H 2.143 -3.103 -1.638; H 1.315 -1.717 -2.397; H 2.875 -0.242 -1.343; H 3.684 -1.658 -0.619; H 3.131 -0.311 0.406; H 2.441 -3.205 0.685; H 0.692 -2.957 0.945; H 1.861 -1.891 1.737"}}, {"species": "ReCp(CO)2", "name": "dicarbonyl(cyclopentadienyl)rhenium", "formula": "C7H5O2Re", "spin": "singlet", "spins_tried": ["singlet", "triplet", "quintet"], "electronic_energies_of_other_low_spins_over_this_one_kJ_per_mol": {"triplet": {"ωB97M-V": 24.9, "PBE0-D3(BJ)": 25.3, "r²SCAN-D4": 21.1, "ωB97M(2)": 41.5}}, "starts_relaxed": {"by the learned potential": 58, "by DFT, until clearly higher": 3}, "in_PBE0-D3(BJ)": {"bonds_to_the_centre": [{"ligand": "Cp", "count": 1, "binds": "by 5 of its 5 possible donor atoms", "distances_Å": {"Re–C": [2.175, 2.175, 2.283, 2.284, 2.301]}, "sum_of_those_bonds'_orders": 1.75, "ligand's_intrinsic_charge_e": -0.24}, {"ligand": "CO", "count": 2, "distances_Å": {"Re–C": 1.898}, "bond_order": 1.25, "relaxed_force_constant_N_per_m": 385, "ligand's_intrinsic_charge_e": -0.16}], "angles_degrees": {"C–Re–C": [91], "C–Re–Cp": [124]}, "centre's_charge_e": {"intrinsic": 0.55, "Bader": 1.07}, "dipole_moment_D": 4.25, "highest_filled_level_eV": -6.11, "orbital_gap_eV": 3.31, "zero_point_energy_kJ_per_mol": 267.4, "entropy_at_298_K_J_per_mol_K": 398, "strongest_harmonic_infrared_bands_[cm⁻¹,km/mol]": [[532, 24], [623, 38], [818, 29], [2007, 1352], [2065, 1058]], "atoms_Å": "Re 0.000 0.000 0.000; C 1.461 1.336 -0.900; C 1.381 1.757 0.468; C 1.803 0.665 1.265; C 2.205 -0.408 0.432; C 1.969 -0.001 -0.923; H 1.239 1.939 -1.766; H 1.062 2.723 0.824; H 1.810 0.649 2.345; H 2.612 -1.351 0.756; H 2.194 -0.573 -1.808; C -1.444 0.913 -0.826; O -2.233 1.532 -1.396; C -0.480 -1.622 -0.862; O -0.664 -2.595 -1.454"}}, {"species": "NMe3", "name": "trimethylamine", "formula": "C3H9N", "smiles": "CN(C)C", "spin": "singlet"}], "run_times": ["search over shapes, conformers and spins, with the learned potential OrbMol-v2, 3 runs (13 to 28 atoms): 18 to 329 s each on 4 vCPUs (AMD EPYC).", "PBE0-D3(BJ) relaxations and vibrations, in the DFT code (28 atoms): 1,882 s on 16 vCPUs (Intel Xeon).", "single points in four functionals, with PBE0's charges and bond orders, in the DFT code (28 atoms): 424 s on 16 vCPUs (AMD EPYC).", "PBE0-D3(BJ) relaxations and vibrations, in the DFT code (15 atoms): 1,970 s on 8 vCPUs (AMD EPYC).", "single points in four functionals, with PBE0's charges and bond orders, in the DFT code, 2 runs (15 atoms): 318 to 714 s each on 8 vCPUs (AMD EPYC).", "PBE0-D3(BJ) relaxations and vibrations, in the DFT code (13 atoms): 19 s on 4 vCPUs (AMD EPYC).", "single points in four functionals, with PBE0's charges and bond orders, in the DFT code (13 atoms): 40 s on 4 vCPUs (AMD EPYC).", "PBE0 single points without and with spin–orbit coupling, in the DFT code (28 atoms): 48 s on 16 vCPUs (AMD EPYC).", "CCSD(T) in a triple-zeta basis, and MP2 in a quadruple-zeta one, in the DFT code (28 atoms): 93 s on one H200.", "PBE0 single points without and with spin–orbit coupling, in the DFT code (15 atoms): 28 s on 8 vCPUs (AMD EPYC).", "CCSD(T) in a triple-zeta basis, and MP2 in a quadruple-zeta one, in the DFT code (15 atoms): 425 s on 32 vCPUs (AMD EPYC).", "PBE0 single points without and with spin–orbit coupling, in the DFT code (13 atoms): 5 s on 4 vCPUs (AMD EPYC).", "CCSD(T) in a triple-zeta basis, and MP2 in a quadruple-zeta one, in the DFT code (13 atoms): 22 s on 8 vCPUs (AMD EPYC).", "PBE0-D3(BJ) single points of the two unrelaxed fragments, in the DFT code (15 atoms): 65 s on 8 vCPUs (AMD EPYC)."]}